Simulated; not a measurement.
{"formula": "TlAg2VS4", "space_group": "I-42m", "property": "band gap", "method": {"name": "HSE06, without phonons or spin–orbit coupling, but for the values that name the coupling", "program": "dft", "known_error": "In our tests on nine compounds of Cu with an early transition metal, HSE06 was usually too wide, by 0.3 eV on average, and in two such oxides of Ag it was within 0.25."}, "notes": ["The change that spin–orbit coupling makes to the gap is from HSE06 made self-consistent with it.", "Coordinates of k are in the reciprocal axes of the conventional cell."], "values": {"band_gap_eV": 0.82, "gap_type": "direct", "valence_top_at": "zone-boundary point k = (0, 0, 1)", "conduction_bottom_at": "zone-boundary point k = (0, 0, 1)", "least_direct_gap_eV": 0.82, "band_gap_with_spin_orbit_eV": 0.81, "least_direct_gap_with_spin_orbit_eV": 0.81}, "structure": {"cell": {"a": 6.588, "c": 8.651}, "sites": [["Tl", "2a", 0, 0, 0], ["Ag", "4d", 0, 0.5, 0.25], ["V", "2b", 0, 0, 0.5], ["S", "8i", 0.1895, 0.1895, 0.3556]], "relaxed_in": "r²SCAN", "starting_structure": "a calculated one from the Alexandria database"}, "ground_state": {"method": "r²SCAN", "program": "dft", "energy_above_hull_meV_per_atom": 27, "band_gap_eV": 0.25, "band_gap_with_spin_orbit_eV": 0.25, "magnetic_order": "none"}, "notes_on_the_results": {"notes": ["The coupling changes the ground state's gap by at most a third, and on average narrows its direct gaps by under a third of the least one, so the bands are taken not to be inverted by it."]}, "run_times": {"this_property": ["HSE06 single point with band energies, 2 runs (8 atoms, 5×5×5 k-mesh): 29 s (bands at 2 k-points) and 45 s (bands at 3 k-points) on 16 vCPUs (Intel Xeon).", "HSE06 single point (8 atoms, 5×5×5 k-mesh): 26 s on 16 vCPUs (Intel Xeon).", "HSE06+SOC single point with band energies, 2 runs (8 atoms, 5×5×5 k-mesh): 1.9 min (bands at 1 k-point) and 2.8 min (bands at 3 k-points) on 32 vCPUs (Intel Xeon).", "Together these used 2.9 vCPU-hours."]}}